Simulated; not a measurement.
{"formula": "MgB12C2", "space_group": "Imma", "property": "Seebeck coefficient against doping and temperature", "of": {"carriers": "holes"}, "method": {"name": "Boltzmann equation at a constant relaxation time, on r²SCAN's bands with spin–orbit coupling", "program": "The DFT code and BoltzTraP2 26.3.1", "known_error": "In our only tests with gaps over 1 eV in r²SCAN, on three oxides and TiCoSb, whose gaps reach 2.2 eV, it fell short of all 14 measured coefficients, typically by a third."}, "notes": ["BoltzTraP2 interpolated the bands from 404 k-points that symmetry leaves distinct, and misses further points near the edges by about 1 meV.", "Each mass is that of one parabolic band with as many holes and the same conductivity or Seebeck coefficient.", "The values without an axis are for grains of all orientations side by side.", "While one sign of carrier conducts, the coefficient depends on how the relaxation time changes with energy, and not on its length. The second set of values has scattering in proportion to the density of states, which in doped crystals missed measurements by more, nearly always falling short, and sometimes had the wrong sign.", "Doping only moves the Fermi level in the static crystal's bands, which is crude at 10²¹ per cm³. Phonon drag and polarons are left out, and whether the crystal can be so doped or so heated isn't calculated.", "The remaining notes are on the crystal's structure and ground state.", "The gap in r²SCAN is typically 20 to 30% too narrow, by our tests."], "structure": {"cell": {"a": 5.603, "b": 9.802, "c": 7.916}, "sites": [["Mg", "4e", 0, 0.25, 0.1379], ["B", "8h", 0, 0.0936, 0.6814], ["B", "8h", 0, 0.1671, 0.4794], ["B", "16j", 0.1615, 0.0641, 0.3396], ["B", "16j", 0.2396, 0.085, 0.948], ["C", "8h", 0, 0.1619, 0.871]], "relaxed_in": "r²SCAN", "starting_structure": "a calculated one from the Materials Project"}, "values": {"net_doping_per_cm3": [1e+18, 1e+19, 1e+20, 1e+21], "seebeck_coefficient_microvolt_per_K": {"300 K": [528, 330, 144, 94], "600 K": [658, 461, 276, 153], "900 K": [752, 554, 361, 195]}, "seebeck_coefficient_with_scattering_by_density_of_states_microvolt_per_K": {"300 K": [501, 303, 108, -12], "600 K": [564, 366, 169, 20], "900 K": [626, 428, 232, 69]}, "seebeck_coefficient_by_axis_microvolt_per_K": {"a": {"300 K": [550, 351, 157, 92], "600 K": [669, 472, 284, 155], "900 K": [759, 562, 368, 200]}, "b": {"300 K": [516, 319, 137, 102], "600 K": [658, 462, 280, 158], "900 K": [754, 556, 364, 195]}, "c": {"300 K": [532, 334, 144, 81], "600 K": [646, 449, 262, 141], "900 K": [740, 542, 350, 189]}}, "conductivity_over_relaxation_time_1e18_per_ohm_m_s": {"300 K": [0.029, 0.29, 3.0, 26], "600 K": [0.028, 0.28, 2.7, 24], "900 K": [0.024, 0.24, 2.4, 21]}, "conductivity_over_relaxation_time_by_axis_1e18_per_ohm_m_s": {"a": {"300 K": [0.019, 0.19, 2.2, 20], "600 K": [0.021, 0.21, 2.1, 19], "900 K": [0.019, 0.19, 1.9, 17]}, "b": {"300 K": [0.042, 0.42, 4.0, 37], "600 K": [0.038, 0.38, 3.8, 34], "900 K": [0.034, 0.34, 3.3, 31]}, "c": {"300 K": [0.025, 0.25, 2.7, 20], "600 K": [0.024, 0.24, 2.3, 18], "900 K": [0.019, 0.19, 1.9, 16]}}, "fermi_level_below_the_valence_band_top_eV": {"300 K": [-0.1, -0.04, 0.05, 0.2], "600 K": [-0.25, -0.13, 0.0, 0.17], "900 K": [-0.45, -0.27, -0.09, 0.12]}, "conductivity_mass_in_electron_masses": {"300 K": [0.99, 0.98, 0.95, 1.1], "600 K": [1.0, 1.0, 1.0, 1.2], "900 K": [1.2, 1.2, 1.2, 1.3]}, "seebeck_mass_in_electron_masses": {"300 K": [1.3, 1.3, 1.2, 3.3], "600 K": [1.8, 1.8, 1.9, 3.1], "900 K": [2.5, 2.5, 2.6, 3.1]}, "highest_power_factor_over_relaxation_time_1e10_W_per_m_K2_s": {"300 K": 23, "600 K": 56, "900 K": 81}, "doping_at_that_power_factor_per_cm3": {"300 K": 1e+21, "600 K": 1e+21, "900 K": 1e+21}, "seebeck_coefficient_at_that_power_factor_microvolt_per_K": {"300 K": 94, "600 K": 153, "900 K": 195}, "with_a_coefficient_of_at_least_100_microvolt_per_K": {"highest_power_factor_over_relaxation_time_1e10_W_per_m_K2_s": {"300 K": 19}, "doping_at_that_power_factor_per_cm3": {"300 K": 7e+20}, "seebeck_coefficient_at_that_power_factor_microvolt_per_K": {"300 K": 100}}, "gap_of_these_bands_eV": 2.41}, "ground_state": {"method": "r²SCAN", "program": "dft", "energy_above_hull_meV_per_atom": 0, "magnetic_order": "none"}, "notes_on_the_results": {"notes": ["The bands have a gap of 2.41 eV, against a gap of 2.41 eV without spin–orbit coupling.", "Within 0.3 eV of their top, the valence bands have maxima at the zone-boundary point k = (0, 1, 0) (one valley), at a point near k = (0.29, 0, 0) (2 valleys, 0.15 eV lower), at Γ (one valley, 0.16 eV lower), at a point near k = (0, 0, 0.33) (2 valleys, 0.23 eV lower) and further off at other points. Here k is in the reciprocal axes of the conventional cell. Valleys with a barrier of under 15 meV between them count as one.", "The highest power factor is sought among the dopings of 10¹⁷ to 10²¹ per cm³ that give the coefficient the carriers' own sign, and leave the Fermi level within 0.5 eV of the gap. At 300, 600 and 900 K it is still rising at one of those limits. At 300 K its coefficient is under 100 μV/K in size, so the carriers' own conduction of heat would leave a poor thermoelectric."]}, "run_times": {"this_property": ["r²SCAN+SOC single point with band energies, 3 runs (30 atoms, 45 k-points): from 16 s (bands at 38 k-points) to 66 s (bands at 224 k-points) on 16 vCPUs (AMD EPYC), summing to 2.3 min.", "BoltzTraP2, band interpolation and Boltzmann transport (30 atoms, 12 bands, 404 irreducible k-points): 4 s on 4 vCPUs (Intel Xeon).", "BoltzTraP2, band interpolation and search for valleys (30 atoms, 12 bands, 404 irreducible k-points): 3 s on 4 vCPUs (Intel Xeon).", "Together these used 37 vCPU-minutes."]}}